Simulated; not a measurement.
{"property": "core-level binding energies and their shifts (XPS)", "surface": "dried amorphous SiO₂, with strained, exposed Si and 1.4 free OH per nm²", "species": "What this step leaves on the surface.", "step": "First ligand exchange, on dried amorphous SiO₂, with strained, exposed Si and 1.4 free OH per nm²: HfCl₄ binds at O–H and loses Cl as HCl", "equation": "O–H* + HfCl₄ → O–HfCl₃* + HCl", "notation": "A star marks what is bound to the surface.", "molecules": ["HfCl₄, hafnium tetrachloride", "HCl, hydrogen chloride"], "structure_from": "r²SCAN+rVV10 in our DFT code relaxed it, after a search with a learned potential. In that functional the step's energy is -0.32 eV, where a negative one is downhill. That doesn't show that the step occurs, and the product may have lower forms.", "series": ["Core levels after a step on several surfaces: HfCl₄ binds at X–H and loses Cl as HCl, changing the surface", "Core levels after a step on dried amorphous SiO₂, with strained, exposed Si and 1.4 free OH per nm²: MCl₄ binds at O–H and loses Cl as HCl, changing the central atom M", "Core levels after a step on dried amorphous SiO₂, with strained, exposed Si and 1.4 free OH per nm²: HfL₄ binds at O–H and loses L as HL, changing the ligand L"], "slab": "The slab was cut from a glass that the learned potential PET-MAD-S 1.6 quenched from the melt, and that r²SCAN+rVV10 relaxed to zero stress. Its lower part is held, and the cut bonds there are capped with H or OH. That potential chose which silanols to condense, and annealed the top, and r²SCAN+rVV10 then chose among several forms. Here its cell has 58 O, 29 Si, 7 H, Hf and 3 Cl in all, on 1.45 nm², which makes 0.69 of the added species per nm². This is one patch of 1.5 nm² of one glass, whose sites differ from each other and from other patches'. It has strained small rings, and hollows about 5 Å deep. Its two silanols are a vicinal pair, with no hydrogen bond. One top Si is strongly flattened, and may be unusually reactive. The clean face is metastable, as a rearranged form of a slab of 95 atoms lies about 2.4 eV lower in r²SCAN+rVV10.", "definition": "A binding energy is the energy that takes one electron out of that atom's core shell, with the other electrons relaxed and the nuclei held, as in the main line of an X-ray photoelectron spectrum (XPS). It counts from the clean face's vacuum level, with the substrate's own lines held where they are on the clean face, as spectra are aligned in practice. A measured spectrum counts from the sample's Fermi level, and so lies several eV lower, so it's the distances between the lines here, the substrate's included, that compare with one. A shift is this line less the other, so that a positive one is a higher binding energy. Its initial-state part is the change in the depth of the shell's Kohn–Sham level without a hole, and its final-state part is the rest, which is negative where the hole is better screened. Satellites, multiplets and vibrations are left out.", "method": "Plane-wave PAW DFT in VASP 6.6.1, in r²SCAN, HSE06 and PBEsol, all on that one structure, with a cutoff of 450 eV, real-space projectors, Gaussian smearing of 0.05 eV, the Γ point, and the Coulomb kernel cut off across the vacuum. The PAW files are O, Si_GW, H, Hf_sv_GW and Cl_GW. Each energy is the difference of two self-consistent total energies, with and without the hole (ΔSCF). The hole is spherical and has no spin, and the rest of the core is frozen. The runs have no spin. The electron leaves the slab. Our own classical correction turns the thin slab, with a hole in every cell, into a thick solid with one hole. It treats the hole as a charge in a layered dielectric (after Komsa and Pasquarello, Phys. Rev. Lett. 110, 095505, 2013), whose permittivity is the slab's own answer to a field in r²SCAN. With a hole the bands' fillings are held, with few or no empty bands, so VASP's warnings of too few bands and of their order are expected. The energy is minimised until a step gains under 3 meV, or for at most 16 steps (twice, if those still gain over 30), in PBEsol from the ground state's orbitals, and then in each other functional from the last one's. That aims at the state which grows out of the ground state, though where the hole pulls an empty level down, electrons can drift into it. Charges are Bader's, from critic2, and count the hole's own. They're only a rough guide to a shift, since a hole makes its atom's basin swell, and the border between two atoms of one element moves easily. So a species' gain of Bader electrons overstates what the hole draws from the slab, most of all where its atom is bonded to the surface. A bond here is a distance within about 0.4 Å of the sum of two covalent radii.", "scale": "The calculation gives only differences, so each functional is made to match one measured line of each element, which no shift depends on: Hf 4f7/2 at 14.2 eV from the Fermi level in hafnium (as given by the X-Ray Data Booklet), with HSE06 made to match r²SCAN on HfCl4 gas instead; Cl 2p3/2 at 207.39 eV in HCl gas (as given by Beach, 1985); O 1s at 539.9 eV in H2O gas (as given by Ozaki et al., 2016); Si 2p3/2 at 107.1 eV in SiH4 gas (our estimate from the 107.3 eV that Ozaki et al., 2016 give for Si 2p, which we take for the doublet's centre). ", "known_errors": "Our lab check was on OH, water and small molecules on oxides, half of them on TiO₂. r²SCAN missed 14 measured shifts between two lines of one element in one sample by 0.30 eV on average, or 11% of their mean size (HSE06 by 0.31 eV and PBEsol by 0.29 eV), and by 1.1 at most, and had the right sign in 14 of the 14 of 0.2 eV or more. It missed 4 distances between lines of unlike elements by 0.34 eV on average, or 0.16% (HSE06 by 0.26 eV and PBEsol by 0.53 eV), and by 0.5 at most. That met our own marks. It had no case like this one, with such a species on this sort of substrate, so these values' errors may be larger. A transition metal's own line in a compound is less sure: r²SCAN missed 6 measured shifts of Ti, Cr, Fe and Co between gases by 0.45 eV on average, or 18% (HSE06 by 0.30 eV). The scale of Hf is set in a metallic crystal, and carries over to other materials less well. On such scales r²SCAN's binding energies of gases were off from measurements by -0.1 to +0.1 eV for Sn, -1.2 to -0.3 eV for Ti, -1.1 to -0.3 eV for Cr, +0.3 to +0.4 eV for Fe and +0.2 to +0.9 eV for Co (at most 0.3%), and no other element was tested. A distance between such a line and another element's has that error too, and shifts between like compounds should be surer. On the molecules by which we chose the PAW files, r²SCAN's shifts differed on average from those of all-electron PySCF, whose whole core relaxes, by 0.04 eV for Hf (2%; 3 molecules; 0.25 eV in the final-state part alone), 0.09 eV for Cl (3%; 7 molecules; 0.03 eV in the final-state part alone), 0.03 eV for O (2%; 8 molecules; 0.05 eV in the final-state part alone) and 0.18 eV for Si (7%; 6 molecules; 0.11 eV in the final-state part alone). In tests on a few insulators and semiconductors, a line moved by 0.03 eV on average and 0.16 at most with the holes twice as far apart, at the same coverage (21 holes, in PBEsol); by 0.03 eV on average and 0.10 at most with a thicker slab (9 holes, in PBEsol); by 0.01 eV on average and 0.08 at most with a finer k-mesh (15 holes, in PBEsol); by 0.03 eV on average and 0.13 at most with a cutoff of 600 eV and exact projectors (9 holes, in r²SCAN). Between our thin slabs of one compound, the distance of the substrate's own lines from each other varies by up to about 0.4 eV (0.7 in SrTiO₃). No shift of a surface species from a free molecule was checked against measurements, and such a one also has the error of the face's vacuum level. The lines are for this coverage, and include the field of the species in the other cells. In three PBEsol tests outside metals, a quarter of the coverage moved a line by 0.14 to 0.37 eV, or 14 to 27% of the species' change to the vacuum level. A line also depends on its structure: bonds 0.02 Å shorter moved one molecule's Hf 4f by 0.22 eV.", "substrate": {"about": "Its own lines are of a hole on one atom near the clean slab's middle, which is only 5 Å under its outermost atoms, moved by their initial-state shifts to the mean of that element's atoms there.", "binding_energy_eV": {"Si 2p3/2": {"r²SCAN": 108.81, "HSE06": 108.85, "PBEsol": 108.57}, "O 1s": {"r²SCAN": 538.17, "HSE06": 538.16, "PBEsol": 538.18}}, "standard_deviation_of_those_atoms'_levels_in_r²SCAN_eV": {"Si": 0.18, "O": 0.16}, "electronic_permittivity_in_the_slab's_middle_in_r²SCAN": 2.3, "change_of_the_vacuum_level_from_the_clean_face's_in_r²SCAN_eV": 0.09}, "lines": [{"line": "Hf 4f7/2", "atom": "Hf1", "which_is": "Hf in Cl3Hf, bonded to 3 Cl, and to O of the surface", "atoms_like_it_with_itself": 1, "bond_lengths_ang": {"Cl": [2.31, 2.31, 2.32], "surface O": [1.9]}, "height_over_the_clean_face's_outermost_heavy_atom_ang": 0.4, "binding_energy_eV": {"r²SCAN": 23.37, "HSE06": 23.38, "PBEsol": 22.95}, "shifts": [{"from": "free HfCl4's Hf bonded to 4 Cl", "eV": {"r²SCAN": -0.9, "HSE06": -0.89, "PBEsol": -0.94}, "initial-state_part_in_r²SCAN_eV": -0.34, "final-state_part_in_r²SCAN_eV": -0.56}], "in_r²SCAN": {"bader_charge_without_and_with_the_hole_e": [2.4, 2.45], "species'_gain_of_bader_electrons_with_the_hole": 0.24, "correction_for_the_hole's_images_already_included_eV": 2.38}}, {"line": "Cl 2p3/2", "atom": "Cl2", "which_is": "Cl in Cl3Hf, bonded to Hf", "atoms_like_it_with_itself": 3, "bond_lengths_ang": {"Hf": [2.31]}, "height_over_the_clean_face's_outermost_heavy_atom_ang": 2.7, "binding_energy_eV": {"r²SCAN": 205.36, "HSE06": 205.39, "PBEsol": 205.34}, "shifts": [{"from": "free HfCl4's Cl bonded to Hf", "eV": {"r²SCAN": -0.77, "HSE06": -0.76, "PBEsol": -0.8}, "initial-state_part_in_r²SCAN_eV": -0.24, "final-state_part_in_r²SCAN_eV": -0.53}], "in_r²SCAN": {"bader_charge_without_and_with_the_hole_e": [-0.6, 0.13], "species'_gain_of_bader_electrons_with_the_hole": 0.12, "range_of_the_like_atoms'_initial-state_shifts_from_this_one_eV": [-0.01, 0.09], "correction_for_the_hole's_images_already_included_eV": 2.54}}, {"line": "O 1s", "atom": "O3", "which_is": "surface O bonded to Si, and to Hf of the species", "atoms_like_it_with_itself": 1, "bond_lengths_ang": {"Si": [1.63], "species Hf": [1.9]}, "height_over_the_clean_face's_outermost_heavy_atom_ang": -0.2, "binding_energy_eV": {"r²SCAN": 537.65, "HSE06": 537.63, "PBEsol": 537.67}, "shifts": [{"from": "the substrate's own line", "eV": {"r²SCAN": -0.52, "HSE06": -0.53, "PBEsol": -0.51}, "initial-state_part_in_r²SCAN_eV": 0.07, "final-state_part_in_r²SCAN_eV": -0.59}], "in_r²SCAN": {"bader_charge_without_and_with_the_hole_e": [-1.41, -0.81], "correction_for_the_hole's_images_already_included_eV": 2.32}}], "agreement_of_the_functionals": {"shifts_whose_sign_they_agree_on": 3, "shifts_whose_sign_they_disagree_on": 0, "their_mean_span": "0.04 eV, or 5% of the shifts' mean size"}, "clean_face's_top_atoms'_binding_energies_in_r²SCAN_eV": ["O bonded to H and Si, 0.3 Å deep: 538.64", "O bonded to 2 Si, 1.6 Å deep: 537.91"], "structure": {"about": "In Å, with z along the outward normal. The atoms with lines are numbered, and the rest of the species and the slab's nearest atoms follow.", "cell_ang": [[12.048, 0.0, 0.0], [-0.184, 12.041, 0.0], [0.0, 0.0, 23.0]], "atoms": ["Hf1 0.00 0.00 0.00", "Cl2 -0.19 -0.11 2.30", "O3 -1.23 1.31 -0.63", "Cl -0.53 -2.07 -0.92", "Cl 2.15 0.65 -0.57", "Si -2.00 2.49 -1.44", "O -3.59 2.27 -1.21", "O -1.28 3.91 -0.97", "O -1.69 2.29 -3.04", "Si -0.17 2.31 -3.59", "O -3.22 -2.27 -3.00", "O 0.74 -1.92 -4.12", "O 0.39 0.76 -3.62", "O 0.57 3.45 -2.66", "O -0.86 -3.99 -3.84"]}, "run_times": ["the ground state of a slab in VASP, in PBEsol and then r²SCAN and then HSE06, with its answer to a field (98 atoms): 786 s on 16 vCPUs (Intel Xeon).", "a core hole of a slab in VASP, in PBEsol and then r²SCAN and then HSE06, 3 runs (98 atoms): 629 to 693 s each on 16 vCPUs (AMD EPYC)."]}